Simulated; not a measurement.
{"property": "hyperfine couplings of a paramagnetic defect, as ESR and ENDOR would see them", "host": "bixbyite In₂O₃", "formula": "In2O3", "defect": "Zr on a site of In next to an interstitial F", "symbol": "Zr_In–F_i", "charge": 1, "spin_S": "1/2", "lies_on": "site 2 of In's 2 kinds (6 O at a mean 2.19 Å in the crystal)", "method": "Every coupling is calculated by DFT, and not measured, in the plane-wave PAW program VASP 6.6.1 (a patched build), with the tensors as in Szász, Hornos, Marsman and Gali (Phys. Rev. B 88, 075202). Each is under its method's name: the screened hybrid HSE06; DD-PBE0, an unscreened hybrid with a share of 1/ε∞ = 0.232 of exact exchange (with ε∞ from r²SCAN in our DFT code); the meta-GGA r²SCAN; or the GGA PBEsol. With less exact exchange a trapped carrier tends to spread further. The cell has 160 sites, on r²SCAN's lattice from our DFT code, with the Γ point alone, a cutoff of 400 eV and the PAW files F, In_d, O and Zr_sv_GW. The starting structure and the spin came from an earlier search over sites, shapes and spins, in r²SCAN and HSE06 in our DFT code. HSE06 relaxed it at that spin, aiming at forces under 0.05 eV/Å. Each method was then made self-consistent at that one structure and spin, from HSE06's orbitals. The contact term includes VASP's perturbative term for the core's polarisation at F and O, which VASP finds with a GGA's potential in every method. It leaves out the frozen core's polarisation at In and Zr. The calculation is scalar-relativistic, with no spin–orbit coupling, and so has no g shift and no orbital term. It has no vibrations either. Nuclear spins, moments and abundances are from EasySpin's table, after Stone (IAEA INDC(NDS)-0658 and 0650).", "lab_check": "For nuclei other than transition-metal guests' own, the method passed its check against 73 measured couplings of 45 centres: HSE06's median error in a coupling's size was 7%, with 65 within 30%. DD-PBE0's was 7%, r²SCAN's 10% and PBEsol's 19%. HSE06's median error in 16 measured quadrupole couplings' sizes was 8%, and 58 of 71 centres had the point group of their source's model. Signs weren't checked, and many of the measured values were read from abstracts or from others' tables. Another 8 measured centres have no finished calculation.", "known_error": "In tests in HSE06 on a few centres, the largest coupling of the atom with the most spin changed by up to 7% in a cell twice as large (5 centres, in SiC, AlN, Si₃N₄ and HfO₂), by up to 3% with a higher cutoff and finer grids (9 centres), and by under 1% when relaxed further (10). In the first two of those tests, weaker couplings changed by up to 11% and 6%. All of those were at the Γ point. For five more centres in smaller cells of InGaZnO₄, In₂O₃ and ZnO, three of them at a mean-value point, the higher cutoff and finer grids changed none by over 4%. In narrower gaps the spin reaches further, and the errors are larger: for Se⁺ in Si, in PBEsol, 512 sites on a mesh changed the nearest Si's coupling by about 20%, and a weaker one by over a factor of two. Each PAW file was tested on a few small radicals or free ions, against all-electron X2C in PySCF in the same functional, with the coupling's operator by our own code. Each isotope below has VASP's error in a for the worst test with s-like spin, and for the worst with pure p or d spin, whose a comes from polarisation alone, where there was such a test. Those errors are percentages of the all-electron HSE06 value, and a positive one lies on the side away from zero. With p or d spin, much of r²SCAN's and PBEsol's difference from HSE06 in a is this error in the core's treatment, so b and the atoms' spins compare the functionals more fairly. The field gradients weren't tested in that way. Quadrupole couplings of B, Zn, Ga, Ge and In may be somewhat off. Searching 61 defects again, with three times the random moves, found a lower state at 7 of their 183 stable charges (4%).", "definitions": "Couplings are for H = S·A·I, with the state's whole spin S, and include the sign of the isotope's magnetic moment. The isotropic part a is the contact term. The axial part b is half of the dipolar principal value of largest size, so an axial tensor has a + 2b along its axis and a − b across it. At g = 2, 28.0 MHz splits a line by 1 mT. Vzz is the electric field gradient's principal value of largest size, and η is |Vxx − Vyy|/|Vzz|. In the methods other than HSE06, b and Vzz are from the principal values whose axes lie nearest to HSE06's. An atom's spin is the net spin, in electrons, of all the space that is nearer to it than to any other atom, so a vacancy's is shared among its neighbours. The parts by angular momentum are those within its PAW sphere, which misses much of a diffuse orbital and can take in some of a neighbour's. Places are in Å from the defect's middle. They and the axes are in the Cartesian frame of the primitive cell below. A small v is a vacancy.", "notes": ["The search met a lower state, at this charge or another, in which the host had rearranged further or another defect had formed. That state wasn't taken as a start.", "A small a of Zr is rough, and wasn't used in finding the point group. The couplings were calculated with VASP's fine grid doubled. "], "structure_in_HSE06": {"in_words": "One F lies between the sites, with 1 Zr at 2.09 Å, 2 In at 2.17 to 2.68 Å and 6 O at 2.23 to 2.80 Å. One Zr lies on a 6-fold site of In, with 6 O at 2.08 to 2.19 Å and 1 F at 2.09 Å. Those two atoms are 2.09 Å apart. Of the host's other atoms, these have drawn apart: In–O from 2.21 to 3.23 Å.", "atoms_as_element_x_y_z_spin": ["F -0.79 -0.11 0.67 0.07", "Zr 0.79 0.11 -0.67 -0.01", "O 1.74 -0.86 0.90 0.00", "O 2.19 -0.98 -1.81 0.00", "O 0.45 1.75 0.67 0.84", "O -0.50 -1.40 -1.46 0.00", "O 2.09 1.70 -1.36 0.03", "In -1.93 0.45 2.43 0.00", "O -0.64 1.36 -1.77 0.00", "O -3.04 -1.02 1.39 0.00", "In -2.10 -2.28 -0.21 0.00", "O -0.68 -1.00 3.32 0.00", "O -2.84 1.77 0.93 0.00"]}, "spin_on_all_atoms_by_element": {"HSE06": {"F": 0.07, "In": -0.01, "O": 0.96, "Zr": -0.01}, "DD-PBE0": {"F": 0.07, "In": -0.01, "O": 0.96, "Zr": -0.01}, "r²SCAN": {"F": 0.08, "In": -0.01, "O": 0.95, "Zr": -0.01}, "PBEsol": {"F": 0.09, "In": -0.01, "O": 0.93, "Zr": -0.01}}, "isotopes": {"¹⁹F": {"I": "1/2", "γ/2π_MHz/T": 40.078, "natural_abundance_percent": 100.0, "tests_on_radicals": {"with s-like spin": {"all_electron_a_in_HSE06_MHz": 999, "VASP's_error_percent": {"HSE06": -1, "r²SCAN": 7, "PBEsol": 0}}, "with pure p spin": {"all_electron_a_in_HSE06_MHz": 153, "VASP's_error_percent": {"HSE06": 32, "r²SCAN": 205, "PBEsol": 59}}, "VASP's_error_in_b_in_HSE06_percent": 1}}, "⁹¹Zr": {"I": "5/2", "γ/2π_MHz/T": -3.975, "Q_barn": -0.176, "natural_abundance_percent": 11.22, "tests_on_radicals": {"with pure d spin": {"all_electron_a_in_HSE06_MHz": 241, "VASP's_error_percent": {"HSE06": 16, "r²SCAN": 58}}, "with s-like spin": {"all_electron_a_in_HSE06_MHz": -255, "VASP's_error_percent": {"HSE06": -12, "r²SCAN": -9, "PBEsol": -10}}, "VASP's_error_in_b_in_HSE06_percent": 0}}, "¹⁷O": {"I": "5/2", "γ/2π_MHz/T": -5.774, "Q_barn": -0.0256, "natural_abundance_percent": 0.038, "tests_on_radicals": {"with s-like spin": {"all_electron_a_in_HSE06_MHz": -275, "VASP's_error_percent": {"HSE06": 3, "r²SCAN": 15, "PBEsol": 6}}, "with pure p spin": {"all_electron_a_in_HSE06_MHz": -58.8, "VASP's_error_percent": {"HSE06": 5, "r²SCAN": 69, "PBEsol": 19}}, "VASP's_error_in_b_in_HSE06_percent": 2}}, "¹¹⁵In": {"I": "9/2", "γ/2π_MHz/T": 9.386, "Q_barn": 0.77, "natural_abundance_percent": 95.71, "tests_on_radicals": {"with s-like spin": {"all_electron_a_in_HSE06_MHz": 3007, "VASP's_error_percent": {"HSE06": -3, "r²SCAN": 0, "PBEsol": 1}}, "with pure p spin": {"all_electron_a_in_HSE06_MHz": -489, "VASP's_error_percent": {"HSE06": -3, "r²SCAN": 2, "PBEsol": -2}}, "VASP's_error_in_b_in_HSE06_percent": 0}}}, "about_the_shells": "No symmetry was imposed on the runs. The approximate point group has those of the crystal's operations that keep the nearby atoms within 0.07 Å (0.2 Å in a flexible network, if its bonds match), and the main spins and their couplings within 15%, in HSE06 or on a mesh if one was run. Spins and tensors are averaged over it, since the supercell and its k-point often have less symmetry than the defect. Where they split like nuclei by more than that, the group found is too low. A shell is the nuclei of one element that lie about as far from the defect's middle and whose principal values match within about 5% of the largest, by symmetry or by chance. Its values are their mean, and its place, neighbours and axis are those of one of them. Only the defect's own atoms, those with the most spin and the most strongly coupled are given, and none that lies nearly as close to the defect's image in the next cell. The values are for one frozen structure, whose spin can be gathered on fewer atoms than ESR finds. A real centre that hops or tunnels between like distortions shows their average, and one on another of the host's sites may differ.", "approximate_point_group": "C1", "shells": [{"nucleus": "¹⁹F", "count": 1, "role": "the defect's own", "place_Å": "-0.79 -0.11 0.67", "from_the_nearest_atom_with_the_most_spin_Å": 2.23, "neighbours": "1 Zr at 2.09 Å, 1 In at 2.17 Å and 1 O at 2.23 Å", "spin_on_each_atom": {"HSE06": 0.068, "DD-PBE0": 0.069, "r²SCAN": 0.076, "PBEsol": 0.087}, "spin_in_its_sphere_in_HSE06": {"s": 0.002, "p": 0.066}, "isotropic_a_MHz": {"HSE06": 147, "DD-PBE0": 143, "r²SCAN": 149, "PBEsol": 68.4}, "core's_part_of_a_in_HSE06_MHz": -99.1, "axial_b_MHz": {"HSE06": 142, "DD-PBE0": 144, "r²SCAN": 156, "PBEsol": 168}, "principal_values_in_HSE06_MHz": [431, 6.38, 2.99], "axis_of_b_in_HSE06": "0.50 0.86 0.12"}, {"nucleus": "⁹¹Zr", "count": 1, "role": "the defect's own", "place_Å": "0.79 0.11 -0.67", "from_the_nearest_atom_with_the_most_spin_Å": 2.14, "neighbours": "6 O at 2.08 to 2.19 Å and 1 F at 2.09 Å", "spin_on_each_atom": {"HSE06": -0.012, "DD-PBE0": -0.012, "r²SCAN": -0.012, "PBEsol": -0.011}, "spin_in_its_sphere_in_HSE06": {"s": -0.002, "p": -0.001, "d": -0.01}, "isotropic_a_MHz": {"HSE06": 8.95, "DD-PBE0": 8.71, "r²SCAN": 8.36, "PBEsol": 8.14}, "axial_b_MHz": {"HSE06": -0.41, "DD-PBE0": -0.41, "r²SCAN": -0.49, "PBEsol": -0.71}, "principal_values_in_HSE06_MHz": [9.7, 9.03, 8.12], "quadrupole_coupling_eQVzz/h_MHz": {"HSE06": 27.4, "DD-PBE0": 27.5, "r²SCAN": 28.1, "PBEsol": 29.8}, "η_in_HSE06": 0.71}, {"nucleus": "¹⁷O", "count": 1, "role": "the one with the most spin in HSE06", "place_Å": "0.45 1.75 0.67", "neighbours": "2 In at 2.13 to 2.33 Å, 1 Zr at 2.14 Å and 1 F at 2.23 Å", "spin_on_each_atom": {"HSE06": 0.836, "DD-PBE0": 0.829, "r²SCAN": 0.759, "PBEsol": 0.629}, "spin_in_its_sphere_in_HSE06": {"s": 0.013, "p": 0.687}, "isotropic_a_MHz": {"HSE06": -52.8, "DD-PBE0": -51.0, "r²SCAN": -97.5, "PBEsol": -30.0}, "core's_part_of_a_in_HSE06_MHz": 110, "axial_b_MHz": {"HSE06": -127, "DD-PBE0": -126, "r²SCAN": -117, "PBEsol": -94.8}, "principal_values_in_HSE06_MHz": [-307, 74.8, 74.0], "axis_of_b_in_HSE06": "0.64 0.68 -0.35", "quadrupole_coupling_eQVzz/h_MHz": {"HSE06": -12.9, "DD-PBE0": -12.8, "r²SCAN": -11.3, "PBEsol": -8.07}, "η_in_HSE06": 0.14}, {"nucleus": "¹¹⁵In", "count": 1, "place_Å": "0.79 2.89 2.43", "from_the_nearest_atom_with_the_most_spin_Å": 2.13, "neighbours": "6 O at 2.09 to 2.23 Å", "spin_on_each_atom": {"HSE06": -0.005, "DD-PBE0": -0.005, "r²SCAN": -0.005, "PBEsol": -0.004}, "spin_in_its_sphere_in_HSE06": {"s": -0.004, "p": -0.007}, "isotropic_a_MHz": {"HSE06": -95.7, "DD-PBE0": -94.3, "r²SCAN": -98.1, "PBEsol": -95.9}, "axial_b_MHz": {"HSE06": -2.15, "DD-PBE0": -2.13, "r²SCAN": -2.47, "PBEsol": -1.88}, "principal_values_in_HSE06_MHz": [-100.0, -94.7, -92.3], "axis_of_b_in_HSE06": "-0.23 0.35 0.91", "quadrupole_coupling_eQVzz/h_MHz": {"HSE06": 138, "DD-PBE0": 138, "r²SCAN": 130, "PBEsol": 133}, "η_in_HSE06": 0.59}, {"nucleus": "¹¹⁵In", "count": 1, "place_Å": "-1.42 2.80 -0.25", "from_the_nearest_atom_with_the_most_spin_Å": 2.33, "neighbours": "6 O at 2.11 to 2.33 Å", "spin_on_each_atom": {"HSE06": -0.003, "DD-PBE0": -0.003, "r²SCAN": -0.003, "PBEsol": -0.003}, "spin_in_its_sphere_in_HSE06": {"s": -0.002, "p": -0.003}, "isotropic_a_MHz": {"HSE06": -38.6, "DD-PBE0": -38.0, "r²SCAN": -41.9, "PBEsol": -50.9}, "axial_b_MHz": {"HSE06": -1.33, "DD-PBE0": -1.29, "r²SCAN": -1.34, "PBEsol": -1.16}, "principal_values_in_HSE06_MHz": [-41.3, -37.3, -37.3], "axis_of_b_in_HSE06": "0.77 -0.50 0.40", "quadrupole_coupling_eQVzz/h_MHz": {"HSE06": 141, "DD-PBE0": 141, "r²SCAN": 136, "PBEsol": 139}, "η_in_HSE06": 0.87}, {"nucleus": "¹⁷O", "count": 1, "place_Å": "2.12 3.75 0.87", "from_the_nearest_atom_with_the_most_spin_Å": 2.62, "neighbours": "4 In at 2.13 to 2.23 Å", "spin_on_each_atom": {"HSE06": 0.071, "DD-PBE0": 0.073, "r²SCAN": 0.101, "PBEsol": 0.135}, "spin_in_its_sphere_in_HSE06": {"s": 0.002, "p": 0.065}, "isotropic_a_MHz": {"HSE06": -12.1, "DD-PBE0": -11.8, "r²SCAN": -16.8, "PBEsol": -8.68}, "core's_part_of_a_in_HSE06_MHz": 10.9, "axial_b_MHz": {"HSE06": -12.7, "DD-PBE0": -13.2, "r²SCAN": -17.4, "PBEsol": -21.5}, "principal_values_in_HSE06_MHz": [-37.6, 0.67, 0.57], "axis_of_b_in_HSE06": "0.62 0.78 0.09", "quadrupole_coupling_eQVzz/h_MHz": {"HSE06": -1.11, "DD-PBE0": -1.08, "r²SCAN": -0.73, "PBEsol": -0.63}, "η_in_HSE06": 0.77}, {"nucleus": "¹¹⁵In", "count": 1, "place_Å": "3.34 4.97 2.28", "from_the_nearest_atom_with_the_most_spin_Å": 4.62, "neighbours": "6 O at 2.11 to 2.24 Å", "spin_on_each_atom": {"HSE06": 0.0, "DD-PBE0": 0.0, "r²SCAN": 0.001, "PBEsol": 0.002}, "spin_in_its_sphere_in_HSE06": {"s": -0.001, "d": 0.001}, "isotropic_a_MHz": {"HSE06": -27.0, "DD-PBE0": -27.0, "r²SCAN": -40.5, "PBEsol": -46.1}, "axial_b_MHz": {"HSE06": 1.29, "DD-PBE0": 1.37, "r²SCAN": 1.78, "PBEsol": 2.48}, "principal_values_in_HSE06_MHz": [-28.4, -28.1, -24.4], "axis_of_b_in_HSE06": "0.49 0.56 0.67", "quadrupole_coupling_eQVzz/h_MHz": {"HSE06": 106, "DD-PBE0": 106, "r²SCAN": 99.6, "PBEsol": 98.4}, "η_in_HSE06": 0.83}, {"nucleus": "¹¹⁵In", "count": 1, "place_Å": "3.33 0.57 -2.81", "from_the_nearest_atom_with_the_most_spin_Å": 4.67, "neighbours": "6 O at 2.11 to 2.22 Å", "spin_on_each_atom": {"HSE06": 0.0, "DD-PBE0": 0.0, "r²SCAN": 0.001, "PBEsol": 0.001}, "spin_in_its_sphere_in_HSE06": {"s": -0.001, "d": 0.001}, "isotropic_a_MHz": {"HSE06": -18.4, "DD-PBE0": -18.2, "r²SCAN": -24.2, "PBEsol": -25.4}, "axial_b_MHz": {"HSE06": 1.03, "DD-PBE0": 1.07, "r²SCAN": 1.25, "PBEsol": 1.6}, "principal_values_in_HSE06_MHz": [-19.4, -19.4, -16.3], "axis_of_b_in_HSE06": "-0.48 0.64 0.60", "quadrupole_coupling_eQVzz/h_MHz": {"HSE06": -105, "DD-PBE0": -105, "r²SCAN": -100, "PBEsol": -102}, "η_in_HSE06": 0.87}], "agreement_between_methods": {"about": "Each is against HSE06. The overlap is 1 − Σ|s − s′|/Σ(|s| + |s′|) over all atoms, and is 1 where their spins are the same. The counts and the mean are over the shells above that have a principal value of 5 MHz or more in HSE06, and the mean is of the changes' sizes, in the principal value whose axis lies nearest to that of HSE06's largest. DD-PBE0 has nearly HSE06's share of exact exchange in this host, so their agreement is little test.", "DD-PBE0": {"overlap_of_the_atoms'_spins": 0.99, "shells_with_the_same_sign_of_a": "8 of 8", "same_strongest_shell": true, "mean_change_in_the_largest_principal_value_percent": 1}, "r²SCAN": {"overlap_of_the_atoms'_spins": 0.93, "shells_with_the_same_sign_of_a": "8 of 8", "same_strongest_shell": true, "mean_change_in_the_largest_principal_value_percent": 19}, "PBEsol": {"overlap_of_the_atoms'_spins": 0.8, "shells_with_the_same_sign_of_a": "8 of 8", "same_strongest_shell": true, "mean_change_in_the_largest_principal_value_percent": 27}}, "host_crystal": {"space_group": "Ia-3", "primitive_cell_Å": ["5.0785 5.0785 5.0785", "5.0785 -5.0785 -5.0785", "-5.0785 5.0785 -5.0785"], "supercell_matrix": [[-1, 1, 0], [-1, -1, -2], [-1, -2, -1]], "nearest_image_Å": 14.4}, "run_times": ["a rough start in PBEsol or PBEsol+U, an HSE06 relaxation, and the couplings in HSE06 and then in the three other methods, in VASP (161 atoms): 8,611 s on 32 vCPUs (AMD EPYC)."]}